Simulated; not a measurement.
{"formula": "Ba3InTc2O9", "space_group": "P6_3/mmc", "property": "band gap", "method": {"name": "HSE06, without phonons or spin–orbit coupling", "program": "dft", "known_error": "In our tests HSE06 left no gap in two magnets that are measured to have one of about 1 eV or more."}, "notes": ["The calculation keeps the crystal's symmetry, so it could miss a gap that needs orbitals or charges to order, or atoms to pair.", "Spin–orbit coupling, which is left out, can open a gap in a partly filled 4d or 5d shell.", "The remaining notes are on the crystal's structure and ground state.", "Without a U, r²SCAN can turn an insulating oxide or halide with moments into a metal.", "r²SCAN can give a metal moments that are too large, or that the real one lacks, and can choose the wrong order."], "caution": "The crystal's structure or ground state is in some doubt; see the notes after the results.", "structure": {"cell": {"a": 5.867, "c": 14.202}, "sites": [["Ba", "2b", 0, 0, 0.25], ["Ba", "4f", "1/3", "2/3", 0.0933], ["In", "2a", 0, 0, 0], ["Tc", "4f", "1/3", "2/3", 0.6622], ["O", "6h", 0.509, 0.018, 0.25], ["O", "12k", 0.1728, 0.3456, 0.5867]], "relaxed_in": "r²SCAN", "starting_structure": "a guess, made by putting other elements into another crystal's structure, and relaxing or resizing it with learned potentials"}, "values": {"band_gap_eV": 0.0}, "ground_state": {"method": "r²SCAN", "program": "dft", "energy_above_hull_meV_per_atom": 9, "band_gap_eV": 0.0, "magnetic_order": "antiferromagnetic"}, "notes_on_the_results": {"notes": ["The bands touch, cross or nearly do, so any gap is under 0.05 eV.", "The band edges aren't followed once the gap has closed, so how far the bands overlap or have crossed is unknown.", "The remaining notes are on the crystal's structure and ground state.", "Another structure of this formula, one from Alexandria in space group P-3m1, lies 9 meV per atom below the crystal.", "The Tc ions lie on a symmetry axis and, by a rough count from the net moment, may have their d level partly filled. Uniform strains that split it led to no clearly lower state, but no run started from a Jahn–Teller distortion that alternates from ion to ion. So r²SCAN could have missed a gap that needs such a distortion, or an order of the orbitals or charges.", "The ground state's Fermi level lies about 0.2 eV below a gap of about 1.3 eV, with 2 holes between them for every 30 atoms."]}, "run_times": {"this_property": ["HSE06 single point with band energies, 2 runs (30 atoms, 50 k-points, bands at 4 k-points, spin-polarised): 2.6 to 3.7 min each on 32 vCPUs (Intel Xeon).", "PBEsol+U single point, 6 runs (30 atoms, 9 k-points, spin-polarised): 14 to 74 s each on 4 vCPUs (Intel Xeon), summing to 4.5 min.", "PBEsol+U search for the lowest filling of the orbitals (30 atoms, 9 k-points, spin-polarised, light settings): 7.5 min on 4 vCPUs (Intel Xeon).", "Together these used 4.2 vCPU-hours."]}}